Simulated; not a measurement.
{"formula": "NbRuP", "space_group": "Pnma", "property": "surface energy and work function", "of": {"face": "(0 0 1)", "termination": "Nb, with P at 0.34 Å beneath it as cut"}, "method": {"name": "r²SCAN on a slab", "program": "dft", "known_error": "In our r²SCAN tests, work functions were 0.2 eV too low on average and up to 0.7 (37 faces of 16 crystals), and five elements' mean surface energies within 21% of measurement; compounds' are untested."}, "notes": ["The surface stress is rough: in our test on one face of a metal, it went from 0.8 to 1.9 N/m with the mesh and the thickness.", "The cut breaks 25.4 Nb–Ru (2.87 to 2.90 Å), 17.0 Nb–P (2.70 Å), 8.5 Nb–Nb (3.36 Å) and 8.5 Ru–P (2.38 Å) bonds per nm², for the two new faces together.", "The slab is bare and stoichiometric. A learned potential (PET-OMat) chose its cut and starting positions, from which r²SCAN relaxed it. A reconstruction may have been missed, and no other thickness was tried."], "values": {"surface_energy_J_per_m2": 2.74, "work_function_eV": 3.96, "tensile_surface_stress_averaged_over_directions_N_per_m": 2.6, "outer_atoms_move_out_from_slab_middle_A": {"Nb": -0.16}}, "structure": {"cell": {"a": 6.344, "b": 3.718, "c": 7.166}, "sites": [["Nb", "4c", 0.0241, 0.25, 0.172], ["Ru", "4c", 0.1449, 0.25, 0.5625], ["P", "4c", 0.27, 0.25, 0.8758]], "relaxed_in": "r²SCAN", "starting_structure": "a calculated one from the Materials Project", "slab": {"atoms": 24, "thickness_A": 14.3, "surface_cell": {"a": 3.72, "b": 6.34, "gamma": 90.0}}}, "ground_state": {"method": "r²SCAN", "program": "dft", "energy_above_hull_meV_per_atom": 0, "magnetic_order": "none"}, "notes_on_the_results": {"notes": ["Another cut of this face gives 2.5 J/m²."]}, "run_times": {"this_property": ["The learned potential PET-OMat, first guess at the structure, which DFT may not use (12 atoms): 10 s on 4 vCPUs (AMD EPYC).", "The learned potential PET-OMat, screening and relaxations of candidate slabs, 3 runs (at most 112 atoms): from 38 s (1 face) to 2.2 min (13 faces) on 16 vCPUs, summing to 3.5 min.", "r²SCAN relaxation in a fixed cell, 4 runs (cell with vacuum): from 28 s (24 atoms, 60 k-points, 7 steps) to 76 s (60 atoms, 24 k-points, 6 steps) on 16 vCPUs (AMD EPYC), summing to 2.9 min.", "r²SCAN single point, 7 runs: from 14 s (12 atoms, 1,350 k-points) to 85 s (60 atoms, 48 k-points, cell with vacuum) on 16 vCPUs (AMD EPYC), summing to 3.8 min.", "Together these used 2.7 vCPU-hours.", "These runs were for 4 cuts of its faces together."]}}